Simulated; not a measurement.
{"material": "amorphous SiO₂/largely crystalline HfO₂ with an oxide layer of 75% Dy and 25% Cs", "family": "dipole layers between amorphous silica and largely crystalline hafnia", "design": {"dopant": "Dy", "codopant": "Cs", "share": 25}, "added_cations_1e14_per_cm2": {"Cs": 1.81, "Dy": 5.44}, "method": "Learned potentials made this structure. NEP89 quenched the two films, and PET-MAD relaxed them, and then, with every mass set to 25 u, melted the middle of the stack at 5000 K, held it at 3200 K for 4.5 ps, cooled it to 1400 K in 9 ps and then to 100 K, and relaxed it. r²SCAN in our DFT code at 500 eV (PAW, Γ point, dipole correction) then relaxed it for up to 12 steps, towards 0.12 eV/Å. Atoms tagged 0 stayed where the potentials put them, and those tagged 2 moved as one body. The undoped stacks' and crystalline oxides' values were calculated beforehand in our DFT code, with the same PAW files. A threshold shift is the vacuum step of a blank, which is the same stack with a layer of HfO₂, less this stack's. The learned potential is poor for open 4f shells, so it melted Y in place of Dy, and only the DFT relaxation tells the two apart. There Dy is trivalent, with its 4f electrons held in the core, so their levels are left out of the gap.", "check_against_measurements": "This method missed its check: for six elements, differences between mean shifts were 0.32 V off, where 0.25 was allowed and predicting no change gives 0.44. That supports a large change's direction, and not its size. The other quantities are unchecked. No measured shift was compared for Cs. Measured with Dy alone, in other stacks: about −0.25 V from a 1 nm cap, of which an unknown share reached the interface (Van Elshocht et al., Journal of Vacuum Science and Technology B 27, 209, 2009).", "limits": "There is no silicon channel, gate metal or fixed charge, and the layer was put at the interface by hand. The potentials have no explicit long-range electrostatics. PET-MAD's energies favour large dipoles more than r²SCAN's do, so it probably exaggerates differences between layers. The slab's free faces can set its gap. The melt's height is fixed by an assumed volume for each oxide, which the added thickness mostly repeats.", "note": "This is one small glass. Its step scatters from glass to glass by 0.6 to 1.2 V, depending on the layer, so only the mean of many is a prediction. A state's shares are as our DFT code divides it among the atoms, and another division would give other shares.", "caution": "Some of these results are doubtful; see the notes after them.", "zero_of_the_shifts": "The blank only adds HfO₂ to HfO₂, which should shift nothing, yet its vacuum step lies 0.26 ± 0.05 V from that of the stack with no layer, for an unknown cause. So the zero of these shifts is unsure by about that much, and those from the blank were mostly more negative than the measured ones.", "threshold_shift_of_all_cells_V": {"mean": -0.76, "standard_error": 0.079, "cells": 125, "mean_from_the_stack_with_no_layer": -0.489}, "r2SCAN": {"vacuum_step_hafnia_less_silica_eV": -2.554, "slab_gap_eV": 3.827, "highest_filled_state_shares": {"O": 0.95, "Si": 0.04, "Hf": 0.0, "Dy": 0.01, "Cs": 0.0}, "lowest_empty_state_shares": {"O": 0.39, "Si": 0.0, "Hf": 0.6, "Dy": 0.0, "Cs": 0.0}, "threshold_shift_V": 0.63, "largest_force_left_eV_per_angstrom": 0.55, "dopants": {"Cs": {"effective_coordination_number": 6.84, "oxygen_bond_angstrom": 3.142, "share_of_its_oxygens_on_Si": 0.71, "share_of_its_oxygens_on_Hf": 0.29}, "Dy": {"effective_coordination_number": 5.2, "oxygen_bond_angstrom": 2.233, "share_of_its_oxygens_on_Si": 0.6, "share_of_its_oxygens_on_Hf": 0.52}}, "Si_O_Si_bridges": 41, "oxygens_on_one_Si": 14, "O_O_bonds": 0}, "structure_from_the_learned_potentials": {"cell_angstrom": [10.5, 10.5, 29.0], "elements": "O O O O O Si O Si O O O O Si O Si O Si O Si O O O O Si O Si Si Si O Si O O O Si O Si Si O Si Si O O Si O O Si O Si O O O O O O O Si Si O O O O Si O O O O O O Si O O Si O O O O Hf O Hf Hf Hf Hf O O O O O O O Hf O O O O O O Hf O Hf Hf O O O O O O Hf O O O O Hf O Hf O O O Hf O Hf O O O O Hf O O O O O Hf Hf Hf O O Hf Hf O O Hf O Hf Hf Hf O Dy Dy O O O O O Dy O Cs O Dy Dy O O Cs Dy", "tags": "111010001010100110011111111010010001111111010010001100111010000001000010112111222221212221211121221211112122112121212222221122122212111112112112111111111111111111", "positions_angstrom": [[3.804, 2.12, 9.757], [2.456, 7.751, 9.712], [7.665, 3.793, 11.688], [7.817, 4.798, 7.787], [10.372, 3.773, 11.97], [1.522, 1.25, 6.036], [5.402, 3.393, 7.53], [4.64, 0.647, 6.167], [5.069, 9.298, 13.268], [2.52, 8.545, 5.216], [4.172, 4.606, 9.604], [1.077, 5.396, 6.517], [4.345, 0.662, 9.241], [9.558, 6.74, 7.748], [8.636, 4.002, 6.631], [9.299, 1.017, 8.764], [2.311, 7.918, 11.333], [3.071, 0.876, 5.922], [10.462, 2.067, 8.389], [5.943, 8.101, 11.046], [10.48, 9.942, 10.463], [7.546, 6.851, 9.404], [3.674, 7.321, 12.03], [9.046, 4.678, 11.652], [1.183, 1.439, 11.878], [0.853, 10.34, 11.789], [5.126, 7.882, 12.453], [1.106, 8.886, 5.933], [6.567, 1.75, 13.2], [4.436, 5.568, 5.535], [0.708, 10.421, 5.473], [0.619, 2.796, 9.658], [4.964, 9.688, 5.534], [10.241, 6.297, 6.329], [1.336, 2.779, 5.43], [8.173, 9.443, 16.075], [6.492, 3.306, 12.7], [8.443, 0.875, 11.291], [3.926, 3.418, 10.7], [9.017, 0.077, 10.048], [1.085, 7.164, 12.012], [9.276, 5.175, 10.079], [2.011, 4.146, 6.063], [7.893, 9.441, 9.588], [1.316, 8.785, 7.56], [4.153, 4.334, 8.015], [2.467, 3.631, 11.408], [5.995, 3.208, 6.006], [0.04, 7.7, 5.551], [4.352, 5.691, 7.156], [2.262, 9.524, 11.667], [6.6, 9.9, 15.823], [7.597, 3.036, 5.9], [9.241, 5.176, 5.661], [3.027, 10.227, 9.068], [1.005, 2.907, 11.217], [7.475, 8.087, 10.411], [9.753, 3.099, 7.372], [9.147, 3.008, 19.523], [5.626, 4.54, 5.141], [3.855, 8.33, 7.455], [4.02, 8.399, 5.825], [4.667, 7.1, 5.089], [5.421, 1.825, 5.402], [1.115, 1.322, 7.581], [5.366, 0.238, 10.36], [2.792, 3.655, 7.416], [5.012, 0.698, 7.751], [2.661, 8.774, 8.477], [3.067, 4.83, 5.021], [5.707, 6.938, 13.661], [8.626, 5.834, 8.716], [2.219, 0.292, 20.368], [5.868, 2.925, 19.784], [2.237, 1.996, 23.978], [6.168, 6.898, 16.456], [3.828, 9.474, 19.834], [6.691, 4.038, 14.155], [7.487, 8.394, 23.551], [2.236, 5.808, 22.456], [0.487, 8.395, 23.554], [0.487, 3.144, 23.553], [7.487, 6.921, 22.163], [9.271, 0.365, 20.276], [0.486, 9.646, 21.969], [6.957, 7.756, 19.304], [0.488, 1.672, 22.163], [5.738, 7.249, 23.977], [0.487, 4.395, 21.97], [5.775, 6.461, 18.384], [9.235, 9.688, 23.924], [9.446, 8.312, 19.895], [2.27, 5.553, 20.25], [7.401, 5.2, 18.302], [9.236, 1.996, 23.977], [0.716, 2.992, 18.091], [3.988, 8.394, 23.554], [7.486, 1.671, 22.163], [5.464, 1.483, 18.389], [5.736, 5.807, 22.455], [4.322, 7.827, 18.91], [2.108, 3.019, 20.272], [5.653, 5.443, 20.318], [3.986, 5.37, 18.206], [2.236, 7.247, 23.979], [1.923, 8.408, 19.291], [5.736, 0.558, 22.452], [9.237, 7.247, 23.978], [8.546, 8.314, 14.946], [0.661, 5.691, 18.13], [3.985, 4.394, 21.972], [0.401, 9.586, 19.897], [7.486, 9.645, 21.967], [2.566, 6.844, 18.14], [3.985, 9.644, 21.97], [3.752, 0.238, 18.272], [2.234, 9.689, 23.927], [2.236, 0.559, 22.454], [0.487, 6.922, 22.164], [9.237, 0.559, 22.452], [5.736, 1.998, 23.978], [5.736, 4.439, 23.929], [8.882, 2.882, 16.65], [9.286, 5.474, 20.294], [7.486, 3.143, 23.554], [3.987, 1.672, 22.164], [5.731, 2.106, 16.626], [3.986, 6.92, 22.167], [7.484, 4.394, 21.97], [2.234, 4.438, 23.93], [7.525, 4.113, 19.928], [9.237, 5.808, 22.454], [7.673, 9.562, 19.688], [7.456, 0.772, 18.457], [8.496, 8.91, 17.596], [2.158, 1.674, 18.803], [3.948, 4.171, 19.863], [9.236, 4.437, 23.926], [3.093, 7.574, 16.427], [9.311, 1.514, 18.078], [5.737, 9.689, 23.926], [0.535, 4.354, 19.817], [10.35, 4.293, 16.571], [3.987, 3.143, 23.554], [8.261, 8.323, 11.794], [8.973, 6.825, 18.302], [9.854, 7.877, 13.09], [9.16, 5.846, 16.202], [0.539, 0.384, 18.269], [5.05, 3.481, 11.889], [8.891, 5.775, 12.854], [3.77, 2.753, 18.39], [5.006, 8.39, 15.395], [0.14, 9.886, 13.149], [3.048, 5.152, 13.973], [0.941, 3.859, 15.177], [7.288, 1.838, 15.325], [7.501, 6.035, 14.74], [8.955, 0.407, 16.06], [5.679, 10.401, 20.14], [1.513, 0.998, 15.035], [6.635, 10.455, 11.94]]}, "structure_after_r2SCAN": {"cell_angstrom": [10.5, 10.5, 29.0], "elements": "O O O O O Si O Si O O O O Si O Si O Si O Si O O O O Si O Si Si Si O Si O O O Si O Si Si O Si Si O O Si O O Si O Si O O O O O O O Si Si O O O O Si O O O O O O Si O O Si O O O O Hf O Hf Hf Hf Hf O O O O O O O Hf O O O O O O Hf O Hf Hf O O O O O O Hf O O O O Hf O Hf O O O Hf O Hf O O O O Hf O O O O O Hf Hf Hf O O Hf Hf O O Hf O Hf Hf Hf O Dy Dy O O O O O Dy O Cs O Dy Dy O O Cs Dy", "tags": "111010001010100110011111111010010001111111010010001100111010000001000010112111222221212221211121221211112122112121212222221122122212111112112112111111111111111111", "positions_angstrom": [[3.744, 2.129, 9.706], [2.469, 7.742, 9.711], [7.618, 3.728, 11.447], [7.817, 4.798, 7.787], [10.265, 3.64, 11.958], [1.522, 1.25, 6.036], [5.402, 3.393, 7.53], [4.64, 0.647, 6.167], [5.132, 9.144, 13.336], [2.52, 8.545, 5.216], [4.115, 4.632, 9.598], [1.077, 5.396, 6.517], [4.31, 0.67, 9.215], [9.558, 6.74, 7.748], [8.636, 4.002, 6.631], [9.315, 1.003, 8.797], [2.294, 7.897, 11.324], [3.071, 0.876, 5.922], [10.462, 2.067, 8.389], [5.894, 8.071, 11.0], [10.453, 9.868, 10.503], [7.54, 6.796, 9.442], [3.631, 7.283, 12.057], [9.021, 4.6, 11.512], [1.172, 1.378, 11.844], [0.825, 10.282, 11.824], [5.126, 7.772, 12.425], [1.106, 8.886, 5.933], [6.464, 1.65, 12.963], [4.436, 5.568, 5.535], [0.708, 10.421, 5.473], [0.624, 2.796, 9.652], [4.964, 9.688, 5.534], [10.241, 6.297, 6.329], [1.336, 2.779, 5.43], [8.004, 9.048, 16.039], [6.469, 3.201, 12.461], [8.438, 0.812, 11.318], [3.837, 3.422, 10.64], [9.019, 0.042, 10.056], [1.024, 7.164, 11.945], [9.348, 5.124, 9.994], [2.011, 4.146, 6.063], [7.866, 9.423, 9.594], [1.316, 8.785, 7.56], [4.153, 4.334, 8.015], [2.414, 3.604, 11.42], [5.995, 3.208, 6.006], [0.04, 7.7, 5.551], [4.352, 5.691, 7.156], [2.264, 9.504, 11.694], [6.378, 9.278, 16.439], [7.597, 3.036, 5.9], [9.241, 5.176, 5.661], [3.002, 10.227, 9.074], [0.964, 2.851, 11.219], [7.442, 8.056, 10.394], [9.753, 3.099, 7.372], [9.394, 2.324, 19.119], [5.626, 4.54, 5.141], [3.855, 8.33, 7.455], [4.02, 8.399, 5.825], [4.667, 7.1, 5.089], [5.421, 1.825, 5.402], [1.115, 1.322, 7.581], [5.313, 0.258, 10.359], [2.792, 3.655, 7.416], [5.012, 0.698, 7.751], [2.661, 8.774, 8.477], [3.067, 4.83, 5.021], [5.738, 6.72, 13.493], [8.626, 5.834, 8.716], [2.408, -0.387, 19.918], [6.035, 2.181, 19.24], [2.437, 1.232, 23.545], [6.187, 6.327, 16.183], [4.005, 8.793, 19.396], [6.765, 3.866, 13.927], [7.687, 7.629, 23.118], [2.435, 5.043, 22.023], [0.686, 7.63, 23.121], [0.687, 2.379, 23.12], [7.687, 6.156, 21.73], [9.476, -0.339, 19.917], [0.686, 8.881, 21.536], [7.193, 7.077, 18.875], [0.687, 0.908, 21.731], [5.938, 6.484, 23.544], [0.687, 3.631, 21.538], [5.962, 5.749, 18.076], [9.434, 8.923, 23.492], [9.656, 7.611, 19.564], [2.472, 4.821, 19.842], [7.605, 4.504, 17.895], [9.436, 1.232, 23.544], [0.946, 2.373, 17.632], [4.187, 7.629, 23.122], [7.686, 0.907, 21.73], [5.706, 0.667, 17.757], [5.936, 5.043, 22.022], [4.504, 7.071, 18.639], [2.338, 2.29, 19.8], [5.876, 4.668, 19.918], [4.174, 4.629, 17.822], [2.436, 6.483, 23.547], [2.114, 7.709, 18.98], [5.935, -0.206, 22.02], [9.436, 6.482, 23.546], [8.201, 8.039, 14.777], [0.84, 5.055, 17.784], [4.184, 3.629, 21.539], [0.572, 8.912, 19.46], [7.686, 8.88, 21.535], [2.727, 6.11, 17.904], [4.184, 8.879, 21.537], [3.911, -0.539, 17.757], [2.434, 8.924, 23.495], [2.436, -0.206, 22.021], [0.687, 6.157, 21.732], [9.436, -0.206, 22.019], [5.936, 1.233, 23.545], [5.936, 3.675, 23.497], [9.179, 2.452, 16.261], [9.477, 4.756, 19.876], [7.686, 2.379, 23.121], [4.186, 0.907, 21.732], [5.998, 1.608, 16.129], [4.186, 6.156, 21.734], [7.684, 3.63, 21.538], [2.433, 3.674, 23.498], [7.694, 3.342, 19.485], [9.437, 5.043, 22.022], [7.862, 8.932, 19.306], [7.694, 0.283, 18.228], [8.788, 8.46, 17.362], [2.338, 0.964, 18.311], [4.181, 3.351, 19.397], [9.436, 3.672, 23.494], [3.143, 6.949, 16.206], [9.508, 0.926, 17.588], [5.937, 8.925, 23.494], [0.716, 3.624, 19.394], [10.647, 3.83, 16.141], [4.186, 2.378, 23.122], [8.203, 8.316, 11.788], [9.15, 6.174, 17.992], [9.815, 7.84, 13.06], [9.411, 5.411, 15.809], [0.681, -0.263, 17.822], [4.992, 3.451, 11.799], [8.854, 5.728, 12.656], [3.984, 1.962, 17.872], [4.974, 7.916, 15.388], [0.172, 9.814, 13.204], [3.362, 4.903, 13.979], [1.289, 3.348, 14.797], [7.59, 1.835, 14.89], [7.592, 5.806, 14.533], [8.668, 0.02, 15.75], [5.861, 9.68, 19.706], [3.119, 0.973, 14.153], [6.621, 10.307, 11.862]]}, "notes_on_the_results": {"known_limit": "Where our DFT code holds a lanthanide's 4f shell in the core, it uses pslibrary's PAW files with an added f projector. That projector was set by agreement with VASP, so a repeat in VASP isn't wholly independent. "}, "run_times": ["melt and quench of 2 cells with the learned potential PET-MAD, 64 runs (162 atoms): 1,912 to 5,877 s each on 4 vCPUs (AMD EPYC, Intel Xeon).", "r²SCAN relaxation in our DFT code, 126 runs (162 atoms): 134 to 1,678 s each on 16 vCPUs (AMD EPYC, Intel Xeon).", "HSE06 single point in our DFT code, 4 runs (162 atoms): 499 to 772 s each on 16 vCPUs (AMD EPYC)."]}